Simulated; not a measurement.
{"formula": "Mg4RuIrSn2", "space_group": "P-6m2", "property": "orbital make-up of the electronic states", "method": {"name": "r²SCAN, with Löwdin's projections of the states", "program": "our DFT code", "known_error": "In our tests on 61 crystals, our DFT code and VASP agreed within 0.05 eV on a centre and 1 point on a share nine times in ten, but another choice of orbitals often changes a share by 10 to 60% of itself, and typically moves a centre by 0.1 eV, or by 0.3 for an early metal's d and 0.7 for a metal's p."}, "notes": ["Our DFT code projects the states on free atoms' orbitals, made orthogonal by Löwdin's method, and our own script averages over energy, so counts and shares are approximate.", "A shell's centre is the mean energy of the middle 80% of its filled states, over all its element's atoms, and its marks are the means around their 10% and 90% points. Its count includes its share of the bonds, so a formally empty shell has one too.", "Energies are from the Fermi level, and states are counted down to −12 eV, or −17 for Sn 5s and Sn 5p. A shell may have gaps between its marks, so its centre is a mean and needn't be a level. Weight in a distant band can pull a mark far out, and the centre too.", "Densities of states are of both spins, and are converged to about 5%, except beside narrow peaks and in dips. Those at the Fermi level are averaged over about 0.1 eV, so beside a steep edge they take in its tail.", "The rest of the states lies in shells that aren't named, such as most elements' outer s, or in no orbital, as between the atoms. Most metals' empty p shells aren't projected on, so their neighbours' counts and shares take in part of that weight.", "These states are calculated without spin–orbit coupling, which would split Ir 5d and Sn 5p."], "structure": {"cell": {"a": 4.543, "c": 8.613}, "sites": [["Mg", "2g", 0, 0, 0.3261], ["Mg", "2h", "1/3", "2/3", 0.1735], ["Ru", "1a", 0, 0, 0], ["Ir", "1d", "1/3", "2/3", 0.5], ["Sn", "1e", "2/3", "1/3", 0], ["Sn", "1f", "2/3", "1/3", 0.5]], "relaxed_in": "r²SCAN", "starting_structure": "a calculated one from the Open Quantum Materials Database"}, "values": {"filled_shells": {"Ru 4d": {"electrons_per_atom": 8.0, "centre_eV": -1.68, "lower_mark_eV": -3.5, "upper_mark_eV": -0.6}, "Ir 5d": {"electrons_per_atom": 8.5, "centre_eV": -2.6, "lower_mark_eV": -4.2, "upper_mark_eV": -1.2}, "Sn 5s": {"electrons_per_atom": 1.5, "centre_eV": -7.9, "lower_mark_eV": -9.3, "upper_mark_eV": -3.6}, "Sn 5p": {"electrons_per_atom": 3.3, "centre_eV": -3.19, "lower_mark_eV": -5.3, "upper_mark_eV": -0.5}}, "states_at_the_fermi_level_per_eV_per_atom": 0.61, "mean_states_per_eV_per_atom_in_ranges_from_the_fermi_level": {"−1.5 to 0 eV": 0.7, "−0.3 to 0 eV": 0.54, "0 to 0.3 eV": 0.5, "0 to 1.5 eV": 0.26}, "shares_at_the_fermi_level_percent": {"Sn 5p": 30, "Ru 4d": 25, "Ir 5d": 13, "Sn 5s": 2, "the rest": 30}, "states_at_the_fermi_level_per_eV_per_atom_of_its_element": {"Ru 4d": 1.21, "Ir 5d": 0.65, "Sn 5s": 0.048, "Sn 5p": 0.73}}, "ground_state": {"method": "r²SCAN", "program": "our DFT code", "energy_above_hull_meV_per_atom": 21, "magnetic_order": "none"}, "notes_on_the_results": {"notes": ["Within 1.5 eV of the Fermi level the density of states, per eV and atom and averaged over about 0.1 eV, is highest (1.39) at −1.30 eV. It stays above half of that from −1.93 to −1.12 eV, which reaches beyond those 1.5 eV. Within 1.5 eV of the Fermi level it is lowest (0.16) at +0.65 eV."]}, "run_times": {"this_property": ["Our DFT code, r²SCAN single point with density of states (8 atoms, 324 k-points, 2,312-point k-mesh for the density of states): 63 s on 4 vCPUs (AMD EPYC)."]}}